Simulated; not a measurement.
{"formula": "BeAl2SiN4", "space_group": "I-42m", "property": "point defect", "of": {"defect": "C on N's site"}, "method": {"name": "r²SCAN supercell at one k-point, searched from several starting structures in PBEsol, corrected for its size, and set against HSE06's band edges", "program": "VASP 6.6.1, with our DFT code for the band edges and the permittivity, and pydefect 0.10.1 for the correction", "known_error": "Twenty-four acceptors' levels were 0.26 eV from measured ones on average, and mostly too deep; formation energies were 0.5 eV off for Schottky and Frenkel pairs, nearly all in halides, and a like calculation of neutral oxygen vacancies was 0.8 eV off."}, "notes": ["Charges from +3 to −1 were calculated, in a supercell of 96 atoms whose images lie 9.9 Å apart. There, at one mean-value k-point, away from Γ, VASP relaxed 18 defect structures with PBEsol, and then, with r²SCAN, the best at each charge that the defect held. A relaxation stops, often at its first step in the second functional, once it is predicted to gain under 4 meV more in the first or 8 meV in the second, and that gain is counted. One that runs out of steps may have up to 50 meV left. The size correction (after Kumagai and Oba) uses a static permittivity of 8.1 to 8.8 by axis.", "Aligned by the mean electrostatic potential, HSE06's valence-band top lies 0.69 eV below r²SCAN's, and its conduction-band bottom 0.03 eV below r²SCAN's, whose gap is 4.03 eV with the supercell's settings. Unless it is said below, a deep level stays put while those edges move, so its depth changes by that edge's shift.", "The remaining notes are on the crystal's structure and ground state.", "The gap in r²SCAN is typically 20 to 30% too narrow, by our tests."], "caution": "Some of these results are doubtful; see the notes after them.", "structure": {"cell": {"a": 4.22, "c": 8.446}, "sites": [["Be", "2a", 0, 0, 0], ["Al", "4d", 0, 0.5, 0.25], ["Si", "2b", 0, 0, 0.5], ["N", "8i", 0.2435, 0.2435, 0.3831]], "relaxed_in": "r²SCAN", "starting_structure": "a calculated one from the Alexandria database"}, "values": {"host_band_gap_eV": 4.69, "stable_charges": [3, 1, 0, -1], "transition_levels": [{"charges": "+3/+1", "above_valence_band_eV": 0.03, "below_conduction_band_eV": 4.66}, {"charges": "+1/0", "above_valence_band_eV": 1.27, "below_conduction_band_eV": 3.42}, {"charges": "0/-1", "above_valence_band_eV": 2.27, "below_conduction_band_eV": 2.42}], "formation_energy_with_fermi_level_at_valence_band_top_eV": {"+3": 1.27, "+2": 1.82, "+1": 1.32, "0": 2.59, "-1": 4.86}, "formation_energy_with_fermi_level_in_mid_gap_eV": 2.52, "growth_for_these_energies": {"favours_the_defect": "most", "chemical_potentials_from_elements_at_0_K_eV": {"C": 0.0, "N": -2.22}, "in_equilibrium_with": ["the phases into which the crystal would decompose, in its place", "elemental C", "solid BeSiN₂ from the Materials Project", "solid Be₃N₂ from the Materials Project", "solid SiC from the Materials Project"]}, "unpaired_electrons": {"+3": 0, "+1": 2, "0": 1, "-1": 0}, "capture_of_a_carrier": {"charge_before": 0, "captures": "electron", "zero_phonon_line_eV": 2.42, "relaxation_energy_eV": 0.73, "mean_phonon_energy_meV": 89, "huang_rhys_factor": 8.2, "classical_barrier_to_nonradiative_capture_eV": 0.98, "emission_peak_if_radiative_eV": 1.69, "emission_width_at_300_K_eV": 0.62}}, "ground_state": {"method": "r²SCAN", "program": "our DFT code", "energy_above_hull_meV_per_atom": 50, "magnetic_order": "none"}, "notes_on_the_results": {"notes": ["The level (+3/+1) takes more than one electron at once (negative U), and there the charge +2 lies 0.52 eV higher.", "At a charge of −1, it has 1 Si at 1.77 Å, 1 Be at 1.78 Å and 2 Al at 1.88 Å, where N had 1 Si at 1.76 Å, 1 Be at 1.82 Å and 2 Al at 1.87 Å. At a charge of 0, with one unpaired electron and 52% of the atoms' spin on one C, it has 1 Be at 1.80 Å, 1 Si at 1.82 Å and 2 Al at 1.96 Å, where N had 1 Si at 1.76 Å, 1 Be at 1.82 Å and 2 Al at 1.87 Å. At a charge of +1, with two unpaired electrons and 54% of the atoms' spin on one C, it has 1 Si at 1.84 Å, 1 Be at 2.01 Å and 2 Al at 2.03 Å, where N had 1 Si at 1.76 Å, 1 Be at 1.82 Å and 2 Al at 1.87 Å. At a charge of +3, it has 1 N at 1.36 Å and 1 Si at 1.84 Å, where N had 1 Si at 1.76 Å, 1 Be at 1.82 Å and 2 Al at 1.87 Å (of which 1 Be is now 2.25 Å away and 2 Al are now 2.09 to 2.44 Å away), and lies 0.6 Å off the site, and one N atom has moved 1.0 Å towards the defect's site.", "These energies put the crystal 50 meV per atom above its competing phases of other formulas, so it is taken as level with them, which narrows the chemical potentials' range or fixes them.", "At a charge of 0 the defect can capture an electron from the conduction-band bottom, which frees 2.42 eV. The atoms then move, by 1.0 amu^½ Å in mass-weighted distance, and give 0.73 eV to phonons, so the emission peaks at 1.69 eV. Of that relaxation, 0.23 eV is the correction for the cell's size, mostly for the ions' polarisation beyond it. The motion and its forces are only those within the cell. By the forces that set off that motion, the phonons' mean energy is 89 meV, and so the Huang–Rhys factor is 8.2. That makes the band 0.60 eV wide at half its height in the cold, and 0.62 eV at 300 K. The two states' parabolas cross 0.98 eV up, which is the classical barrier to capture without light. Any error in HSE06's gap passes into these energies. Stiff modes rule the phonons' mean energy, so the Huang–Rhys factor is a lower bound. In our tests in GaN, this method's emission peaks were 0.15 to 0.9 eV too low.", "That near the valence-band top, and at so high a charge, (+3/+1) may not lie in the gap at all, given the error of the correction for the cell's size.", "N₂ is taken as no richer than at 1000 K and 1 bar, and all else is at 0 K. No growth is in equilibrium with so unstable a crystal. Its own atoms' chemical potentials are on average 0.05 eV higher than those that are used, and one element's may be many times that, which would shift the formation energies, but not the levels.", "The size correction reaches 1.9 eV, so the energy at a charge of +3 is less sure. The level (+3/+1) lies inside r²SCAN's own valence band, and would leave the gap if it moved with that edge to HSE06's. By this method, the last hole at a charge of +3 is bound hardly more deeply, if at all, than one that traps itself in the perfect crystal, which gains 0.34 eV with its self-interaction avoided. So it may belong or pass to the host, and that charge may not be stable. Each charge's spin was chosen at a k-point that splits degenerate levels, and in PBEsol unless another came close there, so a higher one may be the true one. Only the nearest neighbours are listed, so longer bonds may be left out. HSE06 often makes so wide a gap too narrow, by a few tenths of an eV or, in the widest, by over 2 eV, so levels may lie further from one edge or both than is given, and one just inside the true gap may be missed. The edges' error also passes into the formation energies of charged states, and of those with a shallow or localised carrier."]}, "run_times": {"this_property": ["Our DFT code, r²SCAN single point (8 atoms, 128 k-points): 5 s on 4 vCPUs (Intel Xeon 6975P-C).", "Our DFT code, HSE06 single point with band energies (8 atoms, 75 k-points, bands at 1 k-point): 6 s on 16 vCPUs (Intel Xeon Platinum 8488C).", "Our DFT code, r²SCAN single point with band energies (8 atoms, 245 k-points, bands at 4 k-points): 7 s on 4 vCPUs (Intel Xeon Platinum 8259CL).", "Our DFT code, r²SCAN DFPT Γ-point phonons, permittivity and Born charges with their ground state (8 atoms, 128 k-points, further k-points of its own for the field's response): 20 s on 4 vCPUs (Intel Xeon Platinum 8124M).", "pydefect, finite-size charge corrections, 23 runs: 2 to 3 s each on 4 vCPUs (AMD EPYC), summing to 53 s.", "Its runs, timed or not, include those on the perfect crystal, and any on an element, but not those behind its hull of competing phases."]}}